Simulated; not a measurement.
{"formula": "In7AlAs8", "space_group": "F-43m", "property": "point defect", "of": {"defect": "Ce on In's site", "site": ["In", "4a", 0, 0, 0]}, "method": {"name": "HSE06 supercell at one k-point, with the atoms held where r²SCAN+rVV10 left them after a search in PBEsol, and corrected for its size", "program": "VASP 6.6.1, with our DFT code for the band gap and the permittivities, and pydefect 0.10.1 for the correction", "known_error": "Levels of a 4f shell weren't checked against measurement, but in r²SCAN Eu's lay 1.1 and 2.9 eV nearer the valence band, in two crystals, than an empirical model of spectra puts them."}, "notes": ["Only the nearest neighbours are listed, so longer bonds may be left out."], "caution": "The crystal's structure or ground state is in some doubt; see the notes after the results.", "values": {"host_band_gap_eV": 0.69, "stable_charges": [0], "transition_levels": []}, "structure": {"cell": {"a": 12.055}, "sites": [["In", "4a", 0, 0, 0], ["In", "24g", 0.0007, 0.25, 0.25], ["Al", "4b", 0.5, 0.5, 0.5], ["As", "16e", 0.3804, 0.3804, 0.3804], ["As", "16e", 0.875, 0.875, 0.875]], "relaxed_in": "r²SCAN+rVV10", "starting_structure": "an ordered model of a disordered alloy, made by putting other elements into a structure from the Materials Project or the Crystallography Open Database and relaxing it with the learned potential PET-OMat"}, "ground_state": {"method": "r²SCAN+rVV10", "program": "our DFT code", "energy_above_hull_meV_per_atom": 8, "magnetic_order": "none"}, "notes_on_the_results": {"notes": ["Charges from +1 to −1 were calculated, in a supercell of 64 atoms whose images lie 12.1 Å apart. There, at one mean-value k-point, away from Γ, VASP relaxed nine defect structures with PBEsol, and then, with r²SCAN+rVV10, the best at each charge that the defect held. A relaxation stops, often at its first step in the second functional, once it is predicted to gain under 4 meV more in the first or 8 meV in the second, and that gain is counted. One that runs out of steps may have up to 50 meV left. The size correction (after Kumagai and Oba) uses a static permittivity of 13.7, from our DFT code's perturbation theory with r²SCAN. That functional gives this crystal a direct gap of only 0.43 eV, so the permittivity is a rough one, from a coarse k-mesh that avoids the points of high symmetry. Of two sites it is on the one that is lowest at a charge of +1, by 0.34 eV in PBEsol. Its other charges were started only there, and on another site its levels may differ.", "VASP then ran HSE06 on two of the defect's structures and on the perfect cell, with the atoms held. Those are the states that were stable in r²SCAN or might become so, and the hybrid hasn't tested any other charge. The valence-band top is the perfect cell's highest level, moved by r²SCAN's step from its k-point to the true top, and the gap of 0.7 eV is HSE06's by our DFT code.", "The defect is neutral at every Fermi level, with no level found in the gap. No positive state was found to be stable in the gap. No negative state was found to be stable in the gap.", "Counting from the valence-band top, the study from r²SCAN+rVV10's energies, in the same gap, has (+1/0) at 0.17 eV.", "At a charge of 0, with one unpaired electron and 98% of the atoms' spin on one Ce, it has 4 As at 2.78 to 3.26 Å, where In had 4 As at 2.61 Å, and lies 1.3 Å off the site.", "Where Ce has a partly filled d or f shell, its levels are less sure, since its structures and spins are r²SCAN's, and a hybrid too can misplace such a shell. Spin–orbit coupling is left out, though it is strong in the f shell of Ce. Not every starting structure settled in the search for a distortion that traps an electron at a charge of +1, so a lower state at a charge of 0 may have been missed.", "The remaining notes are on the crystal's structure and ground state.", "In r²SCAN+rVV10, a gap as narrow as this crystal's is often half the real one, or less."]}, "run_times": {"this_property": ["Our DFT code, r²SCAN single point, 2 runs (16 atoms): 6 s (3×3×3 k-mesh) and 12 s (5×5×5 k-mesh) on 4 vCPUs (AMD EPYC).", "Our DFT code, r²SCAN single point with band energies (16 atoms, 4×4×4 k-mesh, bands at 32 k-points): 15 s on 16 vCPUs (AMD EPYC).", "Our DFT code, r²SCAN single point with band energies, 2 runs (16 atoms, 4×4×4 k-mesh): 10 s (bands at 2 k-points) and 15 s (bands at 4 k-points) on 4 vCPUs (AMD EPYC).", "Our DFT code, HSE06 single point (16 atoms, 4×4×4 k-mesh): 91 s on 16 vCPUs (AMD EPYC).", "Our DFT code, r²SCAN DFPT permittivity and Born charges with their ground state (16 atoms, 3×3×3 k-mesh): 1.9 min on 16 vCPUs (AMD EPYC).", "Our DFT code, r²SCAN DFPT Γ-point phonons with their ground state (16 atoms, 3×3×3 k-mesh): 11 min on 16 vCPUs (AMD EPYC).", "pydefect, finite-size charge corrections, 13 runs: 2 to 3 s each on 4 vCPUs, summing to 32 s.", "Its runs, timed or not, include those on the perfect crystal, and the semilocal search for the defect's structures."]}}